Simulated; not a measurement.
{"formula": "Fe3Co4Ge2", "space_group": "P-3m1", "property": "optical response and colour of a metal", "method": {"name": "r²SCAN", "program": "dft", "known_error": "In our tests on 21 metals, its reflectance near 633 nm missed the measured one by 4 percentage points in the median, but by 19 to 28 in copper, TiN and AuAl₂, and in an earlier test by 38 in VN."}, "notes": ["The spectrum is that of independent particles, without local fields or spin–orbit coupling. The free electrons' damping isn't calculated, but taken as 0.1 eV. The transitions between bands are smeared by 0.1 eV, and their lifetimes, which would smooth peaks and dips, are left out.", "A reflectance is a flat surface's at normal incidence, and the colour is that of its mirror reflection in daylight. They and ε are means over polarisations. The film is free-standing and has that mean ε, and the sunlight is AM1.5G. The sphere is far smaller than the wavelength, and a value for a range is a mean over photon energy.", "These are the figures of the magnetic order that is given, and can change much with that order. The plasma energy and colour can be far off if the moments are false.", "The lowest plasmon is taken as the first energy at which ε₁ rises through zero with an ε₂ under 2, or under 5 if that zero is sharp. The strongest peak of energy loss can lie far higher. Over 8 eV ε₁ often grazes zero, so the plasmon can be many eV wide, and another zero could have counted. Its energy hasn't been tested against measurement.", "The remaining notes are on the crystal's structure and ground state.", "r²SCAN puts the magnetic metals Cr, Fe and Co too low in energy beside many of their compounds, so one that has been made can seem unstable, most of all where that element is among its competing phases.", "r²SCAN can give a metal moments that are too large, or that the real one lacks, and can choose the wrong order."], "structure": {"cell": {"a": 4.019, "c": 7.465}, "sites": [["Fe", "1a", 0, 0, 0], ["Fe", "2d", "1/3", "2/3", 0.4375], ["Co", "2c", 0, 0, 0.3322], ["Co", "2d", "1/3", "2/3", 0.1077], ["Ge", "2d", "1/3", "2/3", 0.7775]], "relaxed_in": "r²SCAN", "starting_structure": "a calculated one from the Alexandria database"}, "values": {"unscreened_plasma_energy_of_free_electrons_eV": 5.67, "least_unscreened_plasma_energy_over_polarisations_eV": 5.3, "polarisation_of_plasmon_and_onset": "none, as they are those of the mean ε", "lowest_plasmon_eV": 17.65, "interband_onset_eV": null, "reflectance_percent": {"450 nm": 49, "550 nm": 54, "633 nm": 55, "650 nm": 54}, "permittivity_at_633_nm": {"ε1": 2.4, "ε2": 24}, "interband_ε2": {"0.5 eV": 30, "0.75 eV": 27, "1 eV": 19, "1.25 eV": 12, "1.5 eV": 13, "2 eV": 23, "3 eV": 14, "5 eV": 7.3}, "colour_CIELAB": {"L*": 79, "a*": -2, "b*": 5, "C*": 5}, "sunlight_absorbed_by_an_opaque_piece_percent": 41, "daylight_through_a_10_nm_film_percent": 21, "width_of_hyperbolic_range_eV": 0.0, "absorption_of_a_small_sphere_in_water_um2_per_um3": {"400 to 700 nm": 15, "700 to 1350 nm": 7.1}, "mean_interband_ε2_from_800_to_2500_nm": 19}, "ground_state": {"method": "r²SCAN", "program": "dft", "energy_above_hull_meV_per_atom": 33, "magnetic_order": "ferromagnetic"}, "notes_on_the_results": {"notes": ["The DFT code found the electrons' ground state again for the spectrum, with its own PAW datasets, at the structure that an earlier build had relaxed. The spectrum's ε₁ includes, at each photon energy, the part from the empty bands above those that are summed, and from the atoms' cores where their datasets allow that.", "The free electrons' plasma energy is 5.67 eV (5.8 across c and 5.3 along c). The mean ε₁ first rises through zero at 1.42 eV, but with an ε₂ of 13 that is too damped to count as a plasmon. The lowest zero that is sharp, or has little loss, is the plasmon at 17.65 eV.", "Up to 8 eV, the mean ε₂ of the transitions between bands has a local peak of 24 at 2.0 eV. It is already over 1 at 0.3 eV, the lowest energy that is looked at, so no onset is given. A clear window, in which it stays under 1 just above the plasmon, is looked for only where the plasmon lies under 5 eV.", "At 633 nm, depending on the polarisation, it reflects 54% across c and 57% along c, a contrast of 3 points.", "Between 0.5 and 5 eV, a small sphere of it in water absorbs with its most prominent peak at 1.39 eV, where its cross-section for each volume is 11 μm² per μm³ and ε is −3.5 + 11i for the polarisation that absorbs most. By 5 eV that cross-section has risen further, to 53. The sphere's plasmon needs ε₁ near −3.5 and a small ε₂.", "From 7.11 eV to 7.49 eV, ε₁ is negative for one polarisation and positive for another, and that is the widest of several such stretches. But to count as hyperbolic it has to be larger in size than ε₂ in both, and no such range is 0.05 eV wide. Within that stretch it comes nearest at 7.40 eV, where ε is −0.34 + 7.4i across c and 0.33 + 7.6i along c."]}, "run_times": {"this_property": ["r²SCAN single point with independent-particle optics (9 atoms, 1,029 k-points, 70 empty bands, k·p interpolation between the k-points, spin-polarised): 62 s on 16 vCPUs (Intel Xeon)."]}}